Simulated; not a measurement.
{"formula": "SrPt4Si12", "space_group": "Im-3", "property": "orbital make-up of the electronic states", "method": {"name": "r²SCAN, with Löwdin's projections of the states", "program": "our DFT code", "known_error": "In our tests on 61 crystals, our DFT code and VASP agreed within 0.05 eV on a centre and 1 point on a share nine times in ten, but another choice of orbitals often changes a share by 10 to 60% of itself, and typically moves a centre by 0.1 eV, or by 0.3 for an early metal's d and 0.7 for a metal's p."}, "notes": ["Our DFT code projects the states on free atoms' orbitals, made orthogonal by Löwdin's method, and our own script averages over energy, so counts and shares are approximate.", "A shell's centre is the mean energy of the middle 80% of its filled states, over all its element's atoms, and its marks are the means around their 10% and 90% points. Its count includes its share of the bonds, so a formally empty shell has one too.", "Energies are from the Fermi level, and states are counted down to −12 eV, or −17 for Si 3p. A shell may have gaps between its marks, so its centre is a mean and needn't be a level. Weight in a distant band can pull a mark far out, and the centre too.", "Densities of states are of both spins, and are converged to about 5%, except beside narrow peaks and in dips. Those at the Fermi level are averaged over about 0.1 eV, so beside a steep edge they take in its tail.", "The rest of the states lies in shells that aren't named, such as most elements' outer s, or in no orbital, as between the atoms. Most metals' empty p shells aren't projected on, so their neighbours' counts and shares take in part of that weight.", "The empty d shell of Sr is projected on for the shares, and not for the counts.", "The d shell of Sr is wide enough to take in part of the neighbours' states, so its weight at the Fermi level can be too high.", "These states are calculated without spin–orbit coupling, which would split Pt 5d."], "values": {"filled_shells": {"Pt 5d": {"electrons_per_atom": 8.9, "centre_eV": -4.22, "lower_mark_eV": -6.4, "upper_mark_eV": -2.2}, "Si 3p": {"electrons_per_atom": 2.7, "centre_eV": -3.4, "lower_mark_eV": -8.2, "upper_mark_eV": -0.5}}, "states_at_the_fermi_level_per_eV_per_atom": 0.52, "mean_states_per_eV_per_atom_in_ranges_from_the_fermi_level": {"−1.5 to 0 eV": 0.53, "−0.3 to 0 eV": 0.51, "0 to 0.3 eV": 0.5, "0 to 1.5 eV": 0.23}, "shares_at_the_fermi_level_percent": {"Si 3p": 78, "Pt 5d": 7, "Sr 4d": 3, "the rest": 12}, "states_at_the_fermi_level_per_eV_per_atom_of_its_element": {"Sr 4d": 0.29, "Pt 5d": 0.15, "Si 3p": 0.58}}, "structure": {"cell": {"a": 8.393}, "sites": [["Sr", "2a", 0, 0, 0], ["Pt", "8c", 0.25, 0.25, 0.25], ["Si", "24g", 0, 0.1482, 0.3584]], "relaxed_in": "r²SCAN", "starting_structure": "a calculated one from the Alexandria database"}, "ground_state": {"method": "r²SCAN", "program": "our DFT code", "energy_above_hull_meV_per_atom": 77, "magnetic_order": "none"}, "notes_on_the_results": {"notes": ["Within 1.5 eV of the Fermi level the density of states, per eV and atom and averaged over about 0.1 eV, is highest (0.61) at −1.20 eV. It stays above half of that from −2.53 to +0.47 eV, which reaches beyond those 1.5 eV. Within 1.5 eV of the Fermi level it is lowest (0.017) at the upper end of that range."]}, "run_times": {"this_property": ["Our DFT code, r²SCAN single point with density of states, 2 runs (17 atoms, 6×6×6 k-mesh, 11×11×11 k-mesh for the density of states): 15 to 16 s each on 16 vCPUs (AMD EPYC).", "Of these, the runs added for the analysis of the shells (methods run: r²SCAN) used 4.0 vCPU-minutes.", "Of these, the runs added for the analysis of the Fermi level (methods run: r²SCAN) used 4.3 vCPU-minutes.", "A calculation may also rest on runs that weren't added for it."]}}